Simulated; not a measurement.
{"fragment": "SiH2Cl2", "formula": "SiH2Cl2", "covered_by": "Si*, 12 in the cell, or 8.8 a nm²", "face": "C54-TiSi₂(111)", "about": "Part of a network of reactions for the thermal atomic layer deposition of TiSi2 on itself. The slab was cut from the crystal at rev-vdW-DF2's lattice (a = 4.805, b = 8.267, c = 8.541 Å), and is 6.9 Å thick, with its lowest 42% of atoms held and Si outermost. In rev-vdW-DF2 it had the lowest surface energy of 26 endings of 9 low-index faces that aren't polar, each in its smallest cell, at chemical potentials midway between those of the film's equilibria with its two neighbouring solids. In rev-vdW-DF2's tests of this slab with Cl, CO and an adatom, a finer k-mesh than the energies' moved an energy of adsorption by up to 0.01 eV (1.1%), a wider cell (where the site was the same) by 0.006 eV (0.5%), and more held layers by 0.04 eV (3.5%), where the percentages are of those energies' mean size. The film is taken to be this form of the crystal, though it may grow in another, or be amorphous.", "method": "Plane-wave PAW DFT in our DFT code. rev-vdW-DF2 made the structures and vibrations, from starts that learned potentials proposed, and r²SCAN+rVV10, optB88-vdW and RPBE are single points on those structures. optB88-vdW is close kin to rev-vdW-DF2, so their agreement shows little. RPBE has no dispersion, so it binds large fragments too weakly, to the slab and to each other. A star marks what is adsorbed. Energies are electronic, with no zero-point energy unless they say so. PET-MAD ran with D3 dispersion. The slab is Ti24Si48, with its lowest 30 atoms held, in a cell of 1.36 nm² by 25 Å, with a dipole correction. Its k-mesh is 2×2 shifted for structures and 3×3 for energies, which are extrapolated from a Gaussian smearing of 0.2 eV. Each energy had a search for lower electronic states. rev-vdW-DF2's also tested for a magnet, and the other methods have spin only where it found one. In a bond or a structure the slab's atoms are marked (s) and the layer's (l), and z is from the slab's highest atom under the layer alone. Atoms count as bonded within 1.22 times the sum of their covalent radii plus 0.1 Å, and hollows of different stacking aren't told apart. Wavenumbers are with the slab held still, so by the reduced mass the stretch of a bond to one of its atoms is too low, by up to about half where that atom is much the lighter. The layer is held still too, so the stretch of a heavy atom's bond to one of its light atoms can be several times too low. The layer serves as the surface. Its atoms stay near their places in the lowest arrangement found in which all touch the slab, and none of the slab's moves by over about 1.8 Å. Each energy is taken against that layer alone. Whatever the equation names is added to the whole layer. Whether such a layer would form, or last at a process's temperature, isn't tested here.", "the_layer_alone_in_rev-vdW-DF2": {"copies_by_their_bonds": {"Si to 4 Si and 2 Ti": 6, "Si to 2 Si and 1 Ti": 6}, "contacts_of_bonding_length_between_copies": {"Si–Si": 12}, "it_rebuilds_the_face": "It moves atoms of the slab by up to about 1.2 Å."}, "known_errors": ["Against 9 binding energies of H, O and small molecules on Ru, Rh and Ir, derived from measurements, the mean absolute error was 0.33 eV (29% of the mean size) in rev-vdW-DF2, 0.49 (43%) in r²SCAN+rVV10, 0.33 (29%) in optB88-vdW and 0.29 (25%) in RPBE. In rev-vdW-DF2, all of them were too strong. RPBE's error is mostly that of NH₃ and two alkanes, which it binds too weakly or not at all. In rev-vdW-DF2, 7 differences between them of over 0.2 eV (0.61 on average) were 25% off, and 100% had the right sign. So rev-vdW-DF2 missed our pass mark (0.2 eV and 25%, with differences under 50% off and 85% right in sign). Trends between faces are barely tested. No measured case had a halogen, a precursor or a large ligand, or was on Mo or a compound.", "That check is of clean faces. Among spectators only two values were checked, water's binding among O on Ru and CO's barrier to burning among O on Rh (with 0.44 of a layer, against the measured 0.5), and the mean absolute error was 0.18 eV (20% of the mean size) in rev-vdW-DF2, 0.33 (37%) in r²SCAN+rVV10, 0.18 (21%) in optB88-vdW and 0.27 (30%) in RPBE. These are too few for a pass.", "A lower arrangement may exist. A fragment that is no step's reactant has seldom had such a start.", "Of 161 random states and tops on covered faces, a search twice as long from another seed found one lower by over 0.1 eV for 29 (18%), by 1.12 eV at most, and only a higher one for 25. It found one for 1 of the 2 that had none.", "In 14 random cases with no spin in the narrower cells, VASP's r²SCAN+rVV10 gave the saddles' heights over their two ends within 0.008 eV of this program's on average (1.0% of their mean size), and 0.04 eV at worst."], "search": "The learned potential PET-MAD relaxed 112 starts, and then 64 changes to the lowest. The starts brought the free molecule down onto the layer, so a lower form may lie behind a barrier. Another learned potential relaxed the lowest again, with more starts. DFT relaxed 5 of the proposed structures.", "reaction": "SiH2Cl2(g) → SiH2Cl2*", "its_energy_eV": {"covered": {"rev-vdW-DF2": -0.36, "r²SCAN+rVV10": -0.36, "optB88-vdW": -0.45, "RPBE": 0.21, "range": "0.66 eV, 191% of their mean size (0.09 eV without RPBE)", "signs": "differ, but only by RPBE's"}, "clean": {"rev-vdW-DF2": -0.46, "r²SCAN+rVV10": -0.47, "optB88-vdW": -0.42, "RPBE": 0.35}}, "rise_from_the_clean_face_eV": {"rev-vdW-DF2": 0.1, "r²SCAN+rVV10": 0.11, "optB88-vdW": -0.04, "RPBE": -0.14, "range": "0.25 eV, of values near zero (0.15 eV without RPBE)", "signs": "differ"}, "in_rev-vdW-DF2": {"bonded": "no bond to the slab", "bonded_on_the_clean_face": "Si to 2 Si and 1 Ti; H to 1 Si and 1 Ti", "bonds_to_the_slab_Å": "none, and the nearest contact is 3.28 Å", "own_bonds_Å": {"Cl1–Si2": 2.06, "Si2–H3": 1.48, "Si2–H4": 1.48, "Si2–Cl5": 2.06}, "bader_charge_e": -0.05, "bader_charges_e": {"Cl1": -0.75, "Si2": 2.74, "H3": -0.63, "H4": -0.64, "Cl5": -0.76}, "work_function_eV": {"the_layer_alone": 5.03, "with_it": 4.89}, "wavenumbers_cm-1": "25 25 35 42 48 73 177 493 547 568 677 824 913 2186 2213", "structure_Å": "Cl1 0.00 0.00 4.31; Si2 -1.80 0.99 4.27; H3 -2.36 1.01 5.64; H4 -2.68 0.33 3.28; Cl5 -1.51 2.95 3.68"}, "notes": ["SiH2Cl2* is bound differently on the clean face (Si to 2 Si and 1 Ti; H to 1 Si and 1 Ti), so the two faces' values are of unlike states."], "doubts": ["Some of these results are doubtful; see the notes after them."], "notes_on_the_results": {"doubts": ["In rev-vdW-DF2 2 of 5 starts of SiH2Cl2* on the clean face didn't stay as they were. The lowest of those became SiHCl2* + H*, 0.19 eV below the given state, which may be short-lived."]}, "run_times": ["a search for a fragment's layers with the learned potential PET-MAD (102 atoms): 2,171 s on 16 vCPUs (AMD EPYC).", "anneals by molecular dynamics, and relaxations with a learned potential, and not DFT (84 atoms): 143 s on one shared H100.", "relaxations with a learned potential, and not DFT, 2 runs (84 to 89 atoms): 1 to 13 s each on one shared H100.", "rev-vdW-DF2 relaxation of a slab in our DFT code, 7 runs (84 to 89 atoms): 62 to 402 s each on 16 vCPUs (AMD EPYC, Intel Xeon).", "rev-vdW-DF2 single point on a slab in our DFT code, with a search for lower electronic states, 4 runs (84 to 89 atoms): 19 to 628 s each on 16 vCPUs (AMD EPYC, Intel Xeon).", "a search for a fragment's poses with the learned potential PET-MAD (89 atoms): 525 s on 16 vCPUs (AMD EPYC).", "r²SCAN+rVV10 single point on a slab in our DFT code, with a search for lower electronic states, 2 runs (84 to 89 atoms): 125 to 338 s each on 16 vCPUs (AMD EPYC, Intel Xeon).", "optB88-vdW single point on a slab in our DFT code, with a search for lower electronic states, 2 runs (84 to 89 atoms): 42 to 71 s each on 16 vCPUs (AMD EPYC, Intel Xeon).", "RPBE single point on a slab in our DFT code, with a search for lower electronic states, 2 runs (84 to 89 atoms): 77 to 87 s each on 16 vCPUs (Intel Xeon).", "rev-vdW-DF2 force constants of an adsorbate by finite differences in our DFT code (89 atoms): 491 s on 16 vCPUs (AMD EPYC)."]}